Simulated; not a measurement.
{"series": "Loss of an alkene from NHtBu in M(NHtBu)2, in the gas", "what_changes": "the central atom, M", "about": "These values are gathered from the members' own records, and the series may have further members that aren't given here. A pair of members is compared in the methods that have both. The methods disagree on it if two put it in opposite orders, each by more than any stated margin, and it's otherwise too close to tell if one is within that margin. Signs are counted likewise. A percentage is null where the mean size is within the margin. Agreement between methods doesn't show that they're right.", "quantities": [{"quantity": "the reaction's enthalpy at 298 K, in kJ/mol", "methods_and_checks": ["Single points, in Gaussian bases, on PBE0-D3(BJ) structures, with shared vibrational and spin–orbit terms. CCSD(T) is in a triple-zeta basis, with MP2's correction to quadruple zeta. A member may never have been made. The check that follows covers only the members that are marked as within it. On 16 measured enthalpies of reductive elimination (of H2, CH4, SiH4 or a halogen, mostly from groups 13 and 14), ωB97M-V is off by a mean of 11 kJ/mol (3.7%), and passes the marks that were set beforehand."], "members": [{"member": "Mg(NHtBu)2", "ωB97M-V": 61.4, "PBE0-D3(BJ)": 69.6, "r²SCAN-D4": 62.8, "ωB97M(2)": 65.0, "CCSD(T)": 63.3}, {"member": "Zn(NHtBu)2", "ωB97M-V": 61.9, "PBE0-D3(BJ)": 67.9, "r²SCAN-D4": 63.1, "ωB97M(2)": 66.8, "CCSD(T)": 67.2}, {"member": "Se(NHtBu)2", "ωB97M-V": 72.5, "PBE0-D3(BJ)": 78.5, "r²SCAN-D4": 72.1, "ωB97M(2)": 77.1, "CCSD(T)": 74.3}, {"member": "Te(NHtBu)2", "ωB97M-V": 70.0, "PBE0-D3(BJ)": 76.5, "r²SCAN-D4": 68.9, "ωB97M(2)": 74.8, "CCSD(T)": 72.8}], "agreement": {"margin": 4.0, "all methods": {"on_each_member's_sign": {"agree": 4, "disagree": 0}, "on_each_pair's_order": {"agree": 4, "disagree": 0, "too_close_to_tell": 2}}, "PBE0-D3(BJ) against ωB97M-V": {"on_each_member's_sign": {"agree": 4, "disagree": 0}, "on_each_pair's_order": {"agree": 4, "disagree": 0, "too_close_to_tell": 2}, "mean_difference": 6.68, "mean_absolute_difference_as_percent_of_the_mean_size": 10.0, "mean_absolute_difference_in_changes_between_members_as_percent_of_their_mean_size": 17.1}, "r²SCAN-D4 against ωB97M-V": {"on_each_member's_sign": {"agree": 4, "disagree": 0}, "on_each_pair's_order": {"agree": 4, "disagree": 0, "too_close_to_tell": 2}, "mean_difference": 0.275, "mean_absolute_difference_as_percent_of_the_mean_size": 1.5, "mean_absolute_difference_in_changes_between_members_as_percent_of_their_mean_size": 22.0}, "ωB97M(2) against ωB97M-V": {"on_each_member's_sign": {"agree": 4, "disagree": 0}, "on_each_pair's_order": {"agree": 4, "disagree": 0, "too_close_to_tell": 2}, "mean_difference": 4.47, "mean_absolute_difference_as_percent_of_the_mean_size": 6.7, "mean_absolute_difference_in_changes_between_members_as_percent_of_their_mean_size": 9.9}, "CCSD(T) against ωB97M-V": {"on_each_member's_sign": {"agree": 4, "disagree": 0}, "on_each_pair's_order": {"agree": 4, "disagree": 0, "too_close_to_tell": 2}, "mean_difference": 2.95, "mean_absolute_difference_as_percent_of_the_mean_size": 4.4, "mean_absolute_difference_in_changes_between_members_as_percent_of_their_mean_size": 27.5}}}, {"quantity": "the saddle point's enthalpy over the separate reactants at 298 K, in kJ/mol", "methods_and_checks": ["Single points, in Gaussian bases, on PBE0-D3(BJ) structures, with shared vibrational and spin–orbit terms. CCSD(T) is in a triple-zeta basis, with MP2's correction to quadruple zeta. A member may never have been made. The check that follows covers only the members that are marked as within it. A check on 9 measured activation energies (of β-hydride elimination from alkyls of B, Al and Ga, and of the decay of SiH4, Si2H6 and GeH4) missed its marks, as only 5 gave a saddle in PBE0. With ωB97M-V added for such saddles, 9 of the same cases give one, and ωB97M-V is off by a mean of 10 kJ/mol (6.3%), and most on Si2H6, whose saddle lies under its products. Its changes between like molecules are 83% off, and too few are clear for a verdict."], "members": [{"member": "Zn(NHtBu)2", "ωB97M-V": 271.2, "PBE0-D3(BJ)": 259.1, "r²SCAN-D4": 254.5, "ωB97M(2)": 274.8, "CCSD(T)": 271.6}, {"member": "Se(NHtBu)2", "ωB97M-V": 288.8, "PBE0-D3(BJ)": 262.6, "r²SCAN-D4": 242.8, "ωB97M(2)": 285.1, "CCSD(T)": 274.3}, {"member": "Te(NHtBu)2", "ωB97M-V": 283.0, "PBE0-D3(BJ)": 254.0, "r²SCAN-D4": 235.3, "ωB97M(2)": 278.3, "CCSD(T)": 266.2}], "agreement": {"margin": 4.0, "all methods": {"on_each_member's_sign": {"agree": 3, "disagree": 0}, "on_each_pair's_order": {"agree": 1, "disagree": 2}}, "PBE0-D3(BJ) against ωB97M-V": {"on_each_member's_sign": {"agree": 3, "disagree": 0}, "on_each_pair's_order": {"agree": 1, "disagree": 1, "too_close_to_tell": 1}, "mean_difference": -22.4, "mean_absolute_difference_as_percent_of_the_mean_size": 8.0, "mean_absolute_difference_in_changes_between_members_as_percent_of_their_mean_size": 96.0}, "r²SCAN-D4 against ωB97M-V": {"on_each_member's_sign": {"agree": 3, "disagree": 0}, "on_each_pair's_order": {"agree": 1, "disagree": 2}, "mean_difference": -36.8, "mean_absolute_difference_as_percent_of_the_mean_size": 13.1, "mean_absolute_difference_in_changes_between_members_as_percent_of_their_mean_size": 176.1}, "ωB97M(2) against ωB97M-V": {"on_each_member's_sign": {"agree": 3, "disagree": 0}, "on_each_pair's_order": {"agree": 2, "disagree": 0, "too_close_to_tell": 1}, "mean_difference": -1.6, "mean_absolute_difference_as_percent_of_the_mean_size": 1.4, "mean_absolute_difference_in_changes_between_members_as_percent_of_their_mean_size": 47.2}, "CCSD(T) against ωB97M-V": {"on_each_member's_sign": {"agree": 3, "disagree": 0}, "on_each_pair's_order": {"agree": 1, "disagree": 1, "too_close_to_tell": 1}, "mean_difference": -10.3, "mean_absolute_difference_as_percent_of_the_mean_size": 3.8, "mean_absolute_difference_in_changes_between_members_as_percent_of_their_mean_size": 97.7}}}]}